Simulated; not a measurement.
{"formula": "CrSnV3Te8", "space_group": "R3m", "property": "magnetic ground state among collinear orders", "method": {"name": "r²SCAN+rVV10", "program": "dft", "known_error": "On metals of V to Ni other than oxides and halides in our tests, it told rightly whether a magnet has a net moment or is an antiferromagnet in 82 of 96, made strong magnets' net moments 14% too large on average, and gave moments to 13 of 22 that have no magnetic order. Its competing phases and elements may have used any of our builds. Put on one zero, their energies agreed within 0.13 meV per atom in nine of ten, but about one magnetic run in fifty ended in another state."}, "notes": ["The moments are spins alone, and a site's is that within a sphere whose radius is about 0.4 of its atom's shortest bond.", "A label such as Te1 counts that element's sites, in the structure's order.", "The values with spin–orbit coupling rest on a further run, with no atom moved and the spins started along c. All the others leave it out.", "The polarisation is averaged over about 0.1 eV.", "Moments that are too large can reverse the polarisation's sign, as they do in iron.", "In our tests, without rVV10, r²SCAN made most magnetic metals' net moments too large, a few by over half. A weak moment can be several times too large, and even a large one may not be real."], "caution": "Some of these results are doubtful; see the notes after them.", "values": {"magnetic_order": "ferromagnetic", "kind_of_order_is_decided_in_this_method": true, "net_moment_μB_per_formula_unit": 8.75, "magnetisation_T": 0.28, "site_moments_μB": {"Cr": 3.18, "Sn": 0.03, "V": 2.0, "Te1": -0.13, "Te2": -0.15, "Te3": -0.1, "Te4": -0.18}, "spin_polarisation_at_fermi_level_percent": 74, "with_spin_orbit": {"sizes_of_spin_moments_μB": {"Cr": 3.19, "V": 2.01, "Te": 0.13}, "net_spin_moment_μB_per_formula_unit": 8.85}, "without_it_on_the_same_k_points": {"sizes_of_spin_moments_μB": {"Cr": 3.18, "V": 2.0, "Te": 0.14}, "net_spin_moment_μB_per_formula_unit": 8.74}, "list_of_orders": [{"order": "parallel spins", "energy_meV_per_magnetic_atom": 0}, {"order": "spins opposed in none of the V–V pairs at 3.32 Å, none of the Cr–V pairs at 3.80 Å and 1/3 at 4.34 Å", "energy_meV_per_magnetic_atom": 10.5}, {"order": "spins opposed in none of the V–V pairs at 3.32 Å, none of the Cr–V pairs at 3.80 Å and all at 4.34 Å", "energy_meV_per_magnetic_atom": 17.9}, {"order": "Cr opposed to V (spins opposed in none of the V–V pairs at 3.32 Å, all of the Cr–V pairs at 3.80 Å and all at 4.34 Å)", "energy_meV_per_magnetic_atom": 74}]}, "structure": {"cell": {"a": 7.912, "c": 20.132}, "sites": [["Cr", "3a", 0, 0, 0], ["Sn", "3a", 0, 0, 0.3695], ["V", "9b", 0.14, 0.86, 0.8373], ["Te", "3a", 0, 0, 0.2293], ["Te", "3a", 0, 0, 0.7451], ["Te", "9b", 0.1497, 0.8503, 0.0939], ["Te", "9b", 0.1719, 0.8281, 0.5891]], "relaxed_in": "r²SCAN+rVV10", "starting_structure": "a calculated one, made by putting other elements into a structure from the Materials Project or the Crystallography Open Database and relaxing it with the learned potential PET-OMat"}, "ground_state": {"method": "r²SCAN+rVV10", "program": "dft", "energy_above_hull_meV_per_atom": 47}, "notes_on_the_results": {"notes": ["By their coarse meshes of k-points, the list's energies can be several meV off.", "This is the lowest state found from nine collinear starts. The list's distances and energies, per Cr or V atom, are from rougher runs with fewer k-points, on the structure relaxed from parallel spins. With the two compared states relaxed and with the full k-points, the best other state lies 10.8 meV per Cr or V atom higher. The list leaves out further states, from +51 up."]}}